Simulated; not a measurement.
{"formula": "SrPd3As2", "space_group": "C2/m", "property": "Bader charges", "method": {"name": "r²SCAN, with Bader's analysis of the density", "program": "our DFT code", "known_error": "In our tests on over 100 crystals, our DFT code's and VASP's mean charges of an element differed by 0.01 e in the median, and by about 0.3 e at most, in perchlorates, where our DFT code's match a calculation with all the electrons."}, "notes": ["Sites are numbered by element in the order of the structure's list, and are given only where an element's atoms differ by 0.05 e or more.", "A Bader charge is not an oxidation state: in a salt it's usually smaller, and in an alloy it also counts how the atoms share the space.", "Our own script averages the atoms' charges, and gives any maximum of the density on a bond between two like atoms of a non-metal or metalloid to those atoms.", "Electrons between the atoms, as in an electride, count as an atom's unless the density has a maximum there."], "caution": "The crystal's structure or ground state is in some doubt; see the notes after the results.", "values": {"mean_charges_e": {"Sr": 1.42, "Pd": -0.23, "As": -0.37}, "charges_of_unlike_sites_e": {"Pd1": -0.19, "Pd2": -0.21, "Pd3": -0.28}, "mean_basin_volumes_Å3": {"Sr": 18.5, "Pd": 18.2, "As": 20.7}}, "structure": {"cell": {"a": 15.774, "b": 4.171, "c": 7.666, "beta": 114.57}, "sites": [["Sr", "4i", 0.1529, 0, 0.0693], ["Pd", "4i", 0.0483, 0, 0.3713], ["Pd", "4i", 0.3147, 0, 0.5682], ["Pd", "4i", 0.4052, 0, 0.322], ["As", "4i", 0.188, 0, 0.6836], ["As", "4i", 0.4807, 0, 0.8224]], "relaxed_in": "r²SCAN", "starting_structure": "a calculated one from the Alexandria database"}, "ground_state": {"method": "r²SCAN", "program": "our DFT code", "energy_above_hull_meV_per_atom": 46, "magnetic_order": "none"}, "notes_on_the_results": {"notes": ["The remaining notes are on the crystal's structure and ground state.", "The crystal lies 46 meV per atom above another structure of this formula, one from Alexandria in space group C2/m too but with its atoms arranged differently."]}, "run_times": {"this_property": ["Our DFT code, r²SCAN single point with Bader charges (12 atoms, 432 k-points): 30 s on 16 vCPUs (Intel Xeon)."]}}